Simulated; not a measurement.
{"material": "amorphous Ba₀.₈Nb₀.₂O₁.₃ on Si", "family": "amorphous insulators on silicon, germanium and other cubic channels", "design": {"channel": "Si", "host": "Ba", "guest": "Nb", "share": 0.2, "nitrogen": 0}, "what": "one cell of amorphous Ba₀.₈Nb₀.₂O₁.₃", "formula": "Ba32Nb8O52", "method": "Quenched from the melt with the learned potential PET-MAD, which also gave the vibrations, and relaxed with its cell in r²SCAN (our DFT code). The gap with vibrations is from one snapshot, so its difference from the gap at rest is noisy. A gap is at Γ. It passes over one filled level for every 20 anions, and up to as many empty ones that are spread over fewer than ten atoms. Our DFT code is version 0.2.0, and VASP is version 6.6.1, in our patched build r10. PET-MAD gives forces in two ways, as the gradient of its energy and by a quicker direct prediction, which needn't agree with it. This cell was quenched with the gradient, and the glasses in the method's own check against measurements with the direct forces. The optical permittivity is from r²SCAN in VASP.", "check_against_measurements": {"summary": "This method failed its check, against internal photoemission from one group on 12 channels and photoemission from seven groups on silicon. Between channels, a change in the insulator's conduction edge over the channel's valence edge was 0.68 eV off (root mean square), where 0.5 was allowed and predicting no change gives 0.70. A change of insulator was 0.69 eV off for electrons, against 0.64, and 0.87 for holes, against 0.92. Without silica, both were about twice as far off as predicting no change. Against internal photoemission, the conduction edges of insulators other than silica lay 0.5 eV too low on silicon, on average, and 0.5 eV too high on germanium. Barriers for holes were 0.7 eV too high on average, and Al₂O₃'s and HfO₂'s on silicon 0.9 to 2.3 eV too high. Nine of the alloy channels weren't compared, SiGe among them. The channel's gap, which the barrier for electrons subtracts, is unchecked, as are the density, the permittivity and the bonds.", "properties": {}}, "caveats": ["By our own rule, a cell is partly crystallised if its cations' strongest Bragg peak is over half a perfect crystal's. Glassy ones have 0.15 to 0.4 of it, and some lie between.", "The hybrid's gaps of these glasses can miss those of real films by about 2 eV either way. Silica's is 9.9 eV against a measured 8.9 (Afanas'ev and Stesmans, 2000)."], "quench_ps": 14.1, "partly_crystallised": false, "density_g_cm3": 4.838, "optical_permittivity_zz": 3.306, "gap_ev": {"r2scan": 2.976, "hse06": 3.837, "dielectric_dependent_pbe0": 4.984, "dielectric_dependent_pbe0_with_vibrations": 4.774}, "cations": {"Ba": {"anions_around": 5.344, "median_bond_angstrom": 2.69}, "Nb": {"anions_around": 4.5, "median_bond_angstrom": 1.871}}, "largest_force_left_ev_angstrom": 0.211, "structure_from_learned_potential": {"lattice_angstrom": [[12.768, 0.0, 0.0], [0.0, 12.768, 0.0], [0.0, 0.0, 12.768]], "sites_fractional": [["O", 0.2249, 0.8808, 0.895], ["Ba", 0.5862, 0.4957, 0.4504], ["O", 0.4429, 0.6638, 0.391], ["O", 0.1123, 0.351, 0.5126], ["O", 0.7926, 0.1433, 0.7097], ["O", 0.9374, 0.3486, 0.1096], ["O", 0.0649, 0.8501, 0.7383], ["Ba", 0.2862, 0.6399, 0.679], ["Ba", 0.7527, 0.7379, 0.9175], ["Ba", 0.5374, 0.3164, 0.1025], ["O", 0.3631, 0.7126, 0.1829], ["O", 0.5724, 0.8093, 0.2732], ["Nb", 0.1929, 0.9294, 0.7598], ["Ba", 0.626, 0.0739, 0.6117], ["Nb", 0.2708, 0.2623, 0.0857], ["O", 0.9092, 0.6004, 0.2387], ["O", 0.8151, 0.8543, 0.0905], ["Ba", 0.0423, 0.7616, 0.5659], ["O", 0.3079, 0.0263, 0.7379], ["Ba", 0.368, 0.5048, 0.2356], ["Nb", 0.433, 0.7724, 0.2967], ["O", 0.5501, 0.4219, 0.2663], ["O", 0.0049, 0.9275, 0.4359], ["O", 0.3783, 0.1506, 0.5478], ["O", 0.6722, 0.6449, 0.5625], ["Ba", 0.7128, 0.173, 0.88], ["O", 0.5567, 0.0847, 0.8059], ["O", 0.7966, 0.9865, 0.5215], ["Ba", 0.1006, 0.1877, 0.8881], ["O", 0.8115, 0.9276, 0.3062], ["Ba", 0.688, 0.8073, 0.4479], ["Ba", 0.7189, 0.254, 0.3285], ["Ba", 0.9998, 0.1731, 0.1851], ["O", 0.647, 0.619, 0.028], ["O", 0.1451, 0.5727, 0.541], ["O", 0.2529, 0.8368, 0.6547], ["Ba", 0.9244, 0.5108, 0.4149], ["O", 0.8692, 0.6866, 0.509], ["Ba", 0.1922, 0.1799, 0.6048], ["O", 0.3335, 0.4353, 0.4639], ["O", 0.6219, 0.2629, 0.4945], ["Ba", 0.0459, 0.4369, 0.7195], ["O", 0.8671, 0.4951, 0.6273], ["O", 0.916, 0.5291, 0.9686], ["Ba", 0.6376, 0.9668, 0.1656], ["O", 0.1913, 0.2977, 0.7645], ["Ba", 0.3768, 0.9495, 0.544], ["O", 0.89, 0.7181, 0.7203], ["O", 0.3465, 0.2847, 0.2081], ["O", 0.8916, 0.944, 0.8976], ["O", 0.4251, 0.59, 0.8057], ["Ba", 0.4297, 0.2166, 0.7558], ["Ba", 0.3822, 0.0601, 0.2298], ["O", 0.8216, 0.0908, 0.0727], ["O", 0.71, 0.6106, 0.7608], ["O", 0.5578, 0.8888, 0.5711], ["O", 0.7571, 0.4398, 0.3769], ["Ba", 0.4457, 0.9561, 0.8957], ["Nb", 0.8834, 0.0013, 0.4067], ["O", 0.019, 0.9755, 0.1073], ["O", 0.153, 0.5755, 0.8037], ["Ba", 0.0406, 0.7142, 0.885], ["Nb", 0.8045, 0.6275, 0.6407], ["Ba", 0.5483, 0.7311, 0.703], ["O", 0.0875, 0.7256, 0.0886], ["Ba", 0.9093, 0.9844, 0.7037], ["Nb", 0.1905, 0.46, 0.4581], ["O", 0.9324, 0.3137, 0.872], ["Ba", 0.0641, 0.5323, 0.1342], ["O", 0.4387, 0.9439, 0.0983], ["Ba", 0.2147, 0.8671, 0.0962], ["Ba", 0.5976, 0.4863, 0.8693], ["Nb", 0.8899, 0.9668, 0.0393], ["O", 0.1546, 0.4858, 0.3201], ["Ba", 0.9531, 0.7828, 0.2333], ["O", 0.3569, 0.8889, 0.3437], ["O", 0.733, 0.3721, 0.0033], ["O", 0.3596, 0.2382, 0.9737], ["O", 0.5603, 0.1432, 0.2383], ["O", 0.1952, 0.1398, 0.1103], ["Ba", 0.7465, 0.3219, 0.6384], ["O", 0.0996, 0.0543, 0.7414], ["O", 0.9031, 0.1389, 0.3584], ["O", 0.1741, 0.3625, 0.0463], ["Ba", 0.4457, 0.2626, 0.4072], ["Ba", 0.2956, 0.4517, 0.8902], ["Ba", 0.4697, 0.6828, 0.0047], ["O", 0.417, 0.4682, 0.0457], ["Nb", 0.8777, 0.3907, 0.9839], ["O", 0.6058, 0.3159, 0.7749], ["O", 0.5735, 0.8056, 0.8796], ["Ba", 0.7287, 0.5341, 0.18]]}, "structure_after_r2scan": {"lattice_angstrom": [[12.36, 0.648, 0.128], [0.648, 12.772, 0.585], [0.128, 0.585, 13.043]], "sites_fractional": [["O", 0.2207, 0.7931, 0.8854], ["Ba", 0.5467, 0.5046, 0.4701], ["O", 0.4892, 0.665, 0.3379], ["O", 0.0978, 0.4183, 0.5428], ["O", 0.8051, 0.1524, 0.6918], ["O", 0.8649, 0.3436, 0.1442], ["O", 0.1197, 0.8523, 0.7099], ["Ba", 0.2821, 0.6783, 0.7078], ["Ba", 0.7344, 0.7087, 0.9655], ["Ba", 0.5463, 0.3369, 0.097], ["O", 0.3607, 0.7282, 0.1641], ["O", 0.6152, 0.785, 0.2273], ["Nb", 0.2209, 0.9215, 0.7927], ["Ba", 0.6603, 0.0528, 0.5952], ["Nb", 0.267, 0.3146, 0.0997], ["O", 0.8807, 0.5928, 0.2417], ["O", 0.8122, 0.8475, 0.0886], ["Ba", 0.0312, 0.7696, 0.5524], ["O", 0.2589, 0.9869, 0.9149], ["Ba", 0.3514, 0.5298, 0.2447], ["Nb", 0.4604, 0.7946, 0.2403], ["O", 0.5388, 0.416, 0.2735], ["O", 0.0213, 0.9026, 0.3689], ["O", 0.3386, 0.1445, 0.5263], ["O", 0.6613, 0.6268, 0.5938], ["Ba", 0.6986, 0.1795, 0.8516], ["O", 0.556, 0.0856, 0.7674], ["O", 0.8712, 0.9608, 0.5359], ["Ba", 0.164, 0.1776, 0.9106], ["O", 0.7891, 0.9203, 0.3301], ["Ba", 0.6665, 0.7741, 0.4333], ["Ba", 0.7056, 0.2719, 0.3292], ["Ba", 0.9962, 0.1614, 0.1616], ["O", 0.6148, 0.5664, 0.0308], ["O", 0.196, 0.6262, 0.5404], ["O", 0.3502, 0.8953, 0.7212], ["Ba", 0.9125, 0.507, 0.4173], ["O", 0.8566, 0.6832, 0.5118], ["Ba", 0.1698, 0.2152, 0.6069], ["O", 0.3365, 0.4416, 0.4615], ["O", 0.5965, 0.2411, 0.5033], ["Ba", 0.04, 0.4526, 0.7603], ["O", 0.8382, 0.4799, 0.6774], ["O", 0.9041, 0.4952, 0.9547], ["Ba", 0.6535, 0.9813, 0.1801], ["O", 0.2336, 0.2953, 0.758], ["Ba", 0.3719, 0.952, 0.5186], ["O", 0.9573, 0.6499, 0.6961], ["O", 0.2713, 0.3349, 0.2398], ["O", 0.9045, 0.911, 0.8839], ["O", 0.444, 0.5902, 0.8011], ["Ba", 0.4479, 0.2397, 0.6746], ["Ba", 0.3695, 0.0746, 0.2011], ["O", 0.7783, 0.066, 0.025], ["O", 0.748, 0.6868, 0.7672], ["O", 0.5645, 0.8946, 0.5486], ["O", 0.7369, 0.4362, 0.4123], ["Ba", 0.4703, 0.9744, 0.9137], ["Nb", 0.8942, 0.9831, 0.3949], ["O", 0.0048, 0.9743, 0.0861], ["O", 0.1744, 0.5632, 0.8137], ["Ba", 0.0374, 0.7121, 0.8724], ["Nb", 0.8131, 0.6257, 0.6502], ["Ba", 0.5539, 0.7668, 0.7142], ["O", 0.0595, 0.7093, 0.0766], ["Ba", 0.9496, 0.0072, 0.7102], ["Nb", 0.1942, 0.5048, 0.4743], ["O", 0.9532, 0.2558, 0.9568], ["Ba", 0.0365, 0.5202, 0.1263], ["O", 0.4597, 0.9179, 0.1259], ["Ba", 0.1965, 0.8477, 0.0691], ["Ba", 0.6374, 0.4987, 0.8216], ["Nb", 0.8806, 0.9517, 0.0156], ["O", 0.1376, 0.5452, 0.3459], ["Ba", 0.9475, 0.7675, 0.2328], ["O", 0.4027, 0.8928, 0.3303], ["O", 0.7202, 0.3451, 0.9591], ["O", 0.3812, 0.2328, 0.0329], ["O", 0.5457, 0.1606, 0.2341], ["O", 0.1926, 0.1803, 0.1276], ["Ba", 0.7438, 0.3277, 0.6039], ["O", 0.1391, 0.0578, 0.7473], ["O", 0.8929, 0.1237, 0.343], ["O", 0.1574, 0.3745, 0.0104], ["Ba", 0.4268, 0.2595, 0.3811], ["Ba", 0.3258, 0.4285, 0.8656], ["Ba", 0.4332, 0.662, 0.9805], ["O", 0.354, 0.443, 0.0679], ["Nb", 0.8587, 0.3642, 0.0015], ["O", 0.5923, 0.3418, 0.7384], ["O", 0.5592, 0.7961, 0.9029], ["Ba", 0.6748, 0.5678, 0.2186]]}, "run_times": ["r²SCAN and HSE06 on the channel's crystal in our DFT code (8 atoms): 26 s on 16 vCPUs (Intel Xeon).", "melt and quench of the insulator on the channel with PET-MAD, 10 runs (196 atoms): 357 to 986 s each on 16 vCPUs (AMD EPYC, Intel Xeon).", "r²SCAN relaxation of the stack in our DFT code, 10 runs (196 atoms): 131 to 305 s each on 16 vCPUs (Intel Xeon).", "melt, quench and vibrations of the glass with PET-MAD, on its energy's gradient, 6 runs (92 atoms): 3,452 to 3,531 s each on 4 vCPUs (AMD EPYC).", "r²SCAN relaxation of the glass in our DFT code, 6 runs (92 atoms): 336 to 816 s each on 16 vCPUs (AMD EPYC).", "levels of the glass in our DFT code, once with HSE06 and twice with dielectric-dependent PBE0, 6 runs (92 atoms): 296 to 708 s each on 16 vCPUs (AMD EPYC, Intel Xeon)."]}